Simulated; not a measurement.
{"formula": "Ge3N4", "space_group": "P31c", "property": "point defect", "of": {"defect": "interstitial Ge"}, "method": {"name": "HSE06 supercell at one k-point, with the atoms held where r²SCAN left them after a search in PBEsol, and corrected for its size", "program": "VASP 6.6.1, with our DFT code for the band gap and the permittivities, and pydefect 0.10.1 for the correction", "known_error": "This sort of defect wasn't checked systematically, but donors' levels deeper than 0.1 eV were 0.3 eV from measured ones on average, and anion vacancies' 0.5 eV."}, "notes": ["Charges from +4 to −2 were calculated, in a supercell of 84 atoms whose images lie 10.1 Å apart. There, at one mean-value k-point, away from Γ, VASP relaxed 30 defect structures with PBEsol, and then, with r²SCAN, the best at each charge that the defect held. A relaxation stops, often at its first step in the second functional, once it is predicted to gain under 4 meV more in the first or 8 meV in the second, and that gain is counted. One that runs out of steps may have up to 50 meV left. The size correction (after Kumagai and Oba) uses a static permittivity of 9.1 to 9.2 by axis.", "VASP then ran HSE06 on six of the defect's structures and on the perfect cell, with the atoms held. Those are the states that were stable in r²SCAN or might become so, and the hybrid hasn't tested any other charge. The valence-band top is the perfect cell's highest level, moved by r²SCAN's step from its k-point to the true top, and the gap of 3.8 eV is HSE06's by our DFT code.", "Each charge's spin was chosen at a k-point that splits degenerate levels, and in PBEsol unless another came close there, so a higher one may be the true one. Only its likeliest places were calculated, so a lower one may have been missed. Only the nearest neighbours are listed, so longer bonds may be left out.", "The remaining notes are on the crystal's structure and ground state.", "The gap in r²SCAN is typically 20 to 30% too narrow, by our tests."], "caution": "Some of these results are doubtful; see the notes after them.", "values": {"host_band_gap_eV": 3.8, "stable_charges": [2, 1, 0, -2], "transition_levels": [{"charges": "+2/+1", "above_valence_band_eV": 2.78, "below_conduction_band_eV": 1.02}, {"charges": "+1/0", "above_valence_band_eV": 3.16, "below_conduction_band_eV": 0.63}, {"charges": "0/-2", "above_valence_band_eV": 3.58, "below_conduction_band_eV": 0.22}]}, "structure": {"cell": {"a": 8.215, "c": 5.94}, "sites": [["Ge", "6c", 0.0823, 0.5115, 0], ["Ge", "6c", 0.0859, 0.8326, 0.2963], ["N", "2a", 0, 0, 0.2972], ["N", "2b", "1/3", "2/3", 0.9391], ["N", "6c", 0.0032, 0.6835, 0.0428], ["N", "6c", 0.0447, 0.3884, 0.2722]], "relaxed_in": "r²SCAN", "starting_structure": "a calculated one from the Materials Project"}, "ground_state": {"method": "r²SCAN", "program": "our DFT code", "energy_above_hull_meV_per_atom": 0, "magnetic_order": "none"}, "notes_on_the_results": {"notes": ["As the Fermi level rises through the gap, the defect's charge goes from +2 to +1, then 0, then −2. (+2/+1) lies 2.78 eV above the valence-band top and 1.02 eV below the conduction-band bottom. (+1/0) lies 3.16 eV above the valence-band top and 0.63 eV below the conduction-band bottom. (0/−2) lies 3.58 eV above the valence-band top and 0.22 eV below the conduction-band bottom. It takes more than one electron at once (negative U), and there the charge −1 lies 0.17 eV higher.", "Counting from the valence-band top, the study from r²SCAN's energies, in the same gap, has (+2/+1) at 2.76 eV; (+1/0) at 3.10 eV; (0/−2) at 3.51 eV.", "At a charge of +2, it has 1 N at 2.10 Å. At a charge of +1, with one unpaired electron and 61% of the atoms' spin on one Ge, it has 2 N at 2.09 to 2.38 Å. At a charge of 0, it has 2 N at 2.12 to 2.37 Å and 1 Ge at 2.52 Å. At a charge of −2, it has 1 N at 2.13 Å.", "That near the conduction-band bottom, and at so high a charge, (0/−2) may not lie in the gap at all, given the error of the correction for the cell's size.", "HSE06 often makes so wide a gap too narrow, by a few tenths of an eV or, in the widest, by over 2 eV, so levels may lie further from one edge or both than is given, and one just inside the true gap may be missed."]}, "run_times": {"this_property": ["Our DFT code, r²SCAN single point (28 atoms, 36 k-points): 20 s on 4 vCPUs (AMD EPYC).", "Our DFT code, HSE06 single point with band energies (28 atoms, 36 k-points, bands at 1 k-point): 1.8 min on 16 vCPUs (AMD EPYC).", "Our DFT code, r²SCAN single point with band energies (28 atoms, 80 k-points, bands at 4 k-points): 23 s on 4 vCPUs (AMD EPYC).", "Our DFT code, r²SCAN DFPT Γ-point phonons, permittivity and Born charges with their ground state (28 atoms, 80 k-points, further k-points of its own for the field's response): 2.8 min on 16 vCPUs (AMD EPYC).", "pydefect, finite-size charge corrections, 37 runs: 2 to 3 s each on 4 vCPUs, summing to 85 s.", "Its runs, timed or not, include those on the perfect crystal, and the semilocal search for the defect's structures."]}}